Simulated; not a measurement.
{"material": "amorphous Al₂O₃", "nominal_atomic_percent": {"Al": 40.0, "O": 60.0}, "how_its_cells_were_made": "The learned potential PET-MAD-S 1.6 cooled 6 melts of about 100 atoms (starting temperature 3200 to 3400 K) at 70 to 75 K/ps, with its pressure corrected to DFT's, to 45% of their starting temperature, and then to 300 K in a few ps. VASP, in r²SCAN+rVV10 without spin, then relaxed each glass's atoms and volume at 0 K. Springs kept the hot anions from pairing. So fast a quench leaves more disorder than a real glass has, and the composition may really crystallise or unmix.", "cell": "Number 6 of 6. One cell's values scatter about the glass's.", "atoms_in_the_cell": {"Al": 40, "O": 60}, "structure": {"method": "A learned potential's quench, last relaxed in r²SCAN+rVV10 by our DFT code.", "cubic_cell_side_angstrom": 10.277, "positions_angstrom": {"Al": [[6.22, 8.14, 7.09], [9.8, 0.26, 6.63], [2.69, 6.64, 1.62], [1.61, 8.76, 8.65], [6.99, 1.77, 6.16], [3.5, 2.88, 8.03], [6.73, 9.06, 9.94], [7.7, 5.94, 5.75], [8.0, 3.79, 8.34], [3.82, 0.2, 10.11], [4.74, 10.16, 5.21], [8.65, 9.69, 2.14], [7.88, 6.15, 0.06], [1.64, 2.24, 2.51], [9.06, 7.8, 7.84], [0.97, 9.49, 1.0], [2.03, 3.83, 0.24], [1.49, 2.88, 5.2], [6.08, 1.76, 9.28], [0.47, 2.51, 7.93], [3.59, 7.75, 7.05], [8.72, 5.47, 2.75], [5.8, 6.34, 1.7], [6.15, 0.65, 2.29], [1.75, 9.22, 5.35], [4.92, 3.09, 1.66], [9.99, 8.22, 3.96], [3.12, 9.83, 2.62], [6.6, 8.19, 3.97], [1.36, 5.99, 4.28], [0.19, 5.34, 6.94], [8.84, 0.98, 9.67], [6.49, 3.9, 3.73], [4.58, 7.45, 9.63], [9.35, 3.54, 0.94], [8.81, 2.27, 3.67], [0.4, 6.36, 9.9], [5.78, 5.18, 8.17], [4.24, 2.78, 4.86], [4.27, 5.98, 4.32]], "O": [[1.76, 0.55, 2.11], [5.38, 7.03, 3.33], [7.56, 2.82, 4.83], [5.79, 9.77, 3.85], [10.12, 6.24, 3.41], [0.96, 6.04, 8.26], [0.84, 8.05, 10.16], [5.25, 1.49, 5.72], [8.63, 2.77, 9.84], [1.04, 4.7, 5.49], [0.11, 9.76, 5.08], [0.73, 1.79, 6.35], [7.08, 4.91, 7.0], [3.11, 2.91, 6.31], [2.35, 9.08, 6.95], [4.38, 0.26, 1.6], [2.8, 5.8, 3.24], [6.01, 2.07, 0.73], [3.23, 3.07, 1.25], [0.72, 3.02, 1.15], [4.97, 9.21, 9.62], [2.14, 10.1, 9.81], [6.77, 7.44, 5.61], [7.59, 6.39, 1.8], [10.25, 9.02, 7.7], [8.11, 0.49, 6.23], [2.54, 8.36, 1.92], [8.25, 8.48, 3.64], [6.37, 7.26, 10.27], [8.01, 0.96, 2.82], [9.46, 5.25, 0.66], [4.47, 4.19, 8.56], [9.85, 1.11, 8.31], [9.02, 6.91, 9.3], [3.58, 6.67, 5.71], [0.28, 2.46, 3.8], [5.02, 4.39, 4.72], [9.63, 3.89, 7.61], [7.62, 5.3, 4.16], [4.24, 6.5, 0.82], [9.58, 0.09, 0.65], [1.26, 7.65, 4.76], [1.76, 5.54, 0.57], [5.72, 4.59, 2.14], [1.88, 3.09, 8.86], [7.46, 8.52, 8.18], [5.26, 6.87, 7.94], [4.88, 9.06, 6.55], [3.15, 9.92, 4.43], [9.2, 6.56, 6.47], [8.5, 3.65, 2.49], [4.33, 1.5, 8.92], [7.0, 9.47, 1.4], [2.73, 2.65, 3.9], [7.21, 0.42, 9.38], [3.06, 7.63, 8.75], [5.43, 2.31, 3.22], [7.04, 4.85, 9.44], [6.84, 2.51, 7.83], [10.24, 8.89, 2.38]]}}, "density": {"method": "The volume that VASP's r²SCAN+rVV10 gave after the learned potential's quench.", "known_error": "It was 4% from the measured density (root mean square) in 45 oxide glasses and dense films.", "g_per_cm3": 3.12}, "thermal_conductivity": {"method": "Calculated by the harmonic theory of Allen and Feldman, in r²SCAN+rVV10 without spin, by our plane-wave PAW DFT code. That relaxed the cell's atoms again at its volume, to 0.003 eV/Å, and found its force constants by perturbation theory, at 500 eV and Γ. They were interpolated to 4×4×4 wavevectors, with the long-ranged forces of the Born charges. A mode's diffusivity sums its couplings to the others by the heat flux, and we gave that sum's delta function a Gaussian's standard deviation of 1.5 meV, which is four spacings of the lower half of the modes. The modes have Bose–Einstein statistics, and the structure is frozen at every temperature. Anharmonicity, the long free paths of sound waves, any electrons' heat and a film's interfaces are left out.", "known_error": "It usually reads low, and it failed its check on films. For about 55 bulk oxide glasses at room temperature, it gave a median 0.8 of the measured value, and 0.65 to 1.1 for eight in ten. About a quarter of those were measured as diffusivities, which we multiplied by our own heat capacities. For 19 oxide and nitride films the median was 0.8 too, but that range was 0.5 to 1.6, and it predicted the changes between one laboratory's films no better than assuming none. In–Zn and In–Ga–Zn oxides read 0.45 to 0.75, and no oxide of Hf or Zr could be checked. Other temperatures are nearly unchecked, and the cold values can be much lower still, as Si₃N₄'s was at 100 K.", "cautions": ["Some of these results are doubtful; see the notes after them."], "at_300_k_w_per_m_k": 1.55, "along_x_y_and_z_at_300_k_w_per_m_k": [1.76, 1.36, 1.54], "by_temperature_w_per_m_k": {"100 K": 0.587, "150 K": 0.94, "200 K": 1.21, "250 K": 1.41, "300 K": 1.55, "400 K": 1.74, "500 K": 1.84, "600 K": 1.91}, "notes_on_the_results": {"cautions": ["In this cell, halving or doubling the Gaussian changes the value at 100 K by 12%."]}}, "dielectric_response": {"method": "Perturbation theory in r²SCAN+rVV10 by our DFT code, on a shifted 2×2×2 mesh, with the ions' part from the harmonic modes at Γ. One soft mode can dominate that part in a cell.", "known_error": "These weren't themselves checked against measurements. In 356 oxide cells both constants were a median 2% above those of a method in VASP, whose static constant erred by about 25% against measured oxides. That one was 1.6 to 1.8 times too high for five of nine films with much La or Zr, and only 0.4 to 0.6 of the four highest measured constants, those of Nb₂O₅, SrTa₂O₆, LaLuO₃ and a bismuth borate.", "electronic_dielectric_constant": 2.8, "static_dielectric_constant": 7.97, "mean_born_charges_e": {"Al": 2.74, "O": -1.83}}, "run_times": ["r²SCAN+rVV10 relaxation, perturbation theory with a field and Allen–Feldman sums in our DFT code (100 atoms): 307 s on 16 vCPUs (AMD EPYC)."]}